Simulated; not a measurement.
{"formula": "NaAg4F5", "space_group": "I4/m", "property": "refractive index and optical absorption", "method": {"name": "r²SCAN by independent particles, moved to HSE06's gap, without excitons, local fields, phonons or spin–orbit coupling", "program": "dft", "known_error": "In our tests on 54 crystals with direct gaps over 1.2 eV, it missed the refractive index measured below the gap by 3% on average, while Abbe numbers were about a quarter too high, and absorption near the edge was often only half the measured."}, "notes": ["The onsets share the error of HSE06's gap. In our tests on 80 compounds of Cu or Ag, HSE06 missed the measured gap by 0.35 eV on average, and was usually too narrow.", "The remaining notes are on the crystal's structure and ground state.", "r²SCAN puts Cu's and Ag's filled d levels too high, so such a compound's gap is typically 1 to 2 eV too narrow, and can close."], "caution": "Some of these results are doubtful; see the notes after them.", "structure": {"cell": {"a": 7.597, "c": 4.75}, "sites": [["Na", "2a", 0, 0, 0], ["Ag", "8h", 0.1784, 0.4427, 0], ["F", "2b", 0, 0, 0.5], ["F", "8h", 0.1434, 0.7448, 0]], "relaxed_in": "r²SCAN", "starting_structure": "a calculated one from the Alexandria database"}, "values": {"refractive_index_at_long_wavelengths": 1.94, "electronic_permittivity": 3.76, "refractive_index_at_589_nm": 2.11, "refractive_index_at_589_nm_by_polarisation": {"across c": 2.1, "along c": 2.14}, "birefringence_at_long_wavelengths": 0.031, "birefringence_at_589_nm": 0.041, "abbe_number": null, "onset_of_direct_absorption_at_1_per_μm_eV": 1.96, "onset_above_band_gap_eV": 0.16, "onset_of_direct_absorption_at_10_per_μm_eV": 3.15, "direct_absorption_at_589_nm_per_μm": 2.2, "efficiency_of_an_ideal_solar_cell_0.5_μm_thick_by_direct_absorption_percent": 20.5}, "ground_state": {"method": "r²SCAN", "program": "dft", "energy_above_hull_meV_per_atom": 7, "magnetic_order": "none"}, "notes_on_the_results": {"notes": ["Every transition is moved up by 1.13 eV, which makes the least direct gap 1.89 eV, as in HSE06. The band gap in HSE06 is 1.80 eV, and without phonons nothing is absorbed between the two.", "The transition across r²SCAN's least direct gap, at Γ, is forbidden or nearly so: its Kane energy 2|p|²/m is under 0.01 eV. The first transition at that point whose mean Kane energy is 1 eV or more lies 2.80 eV higher.", "Some polarisation reaches 1 per μm at 1.95 eV, and at 2.44 eV all of them do, a spread of 0.49 eV. By axis, it is first reached at 1.95 eV across c and 2.44 eV along c.", "Up to 9 eV, the mean ε₂, smoothed by 0.1 eV, has peaks of 1.9 at 4.2 eV and 2.2 at 7.1 eV.", "Light of 589 nm lies above the direct gap, so the index there is the real part of a complex one, which we haven't tested and which can change fast with the wavelength. The mean index rises by 0.0819 from 656 to 486 nm, for an Abbe number of 13.5, which doesn't count, since the crystal absorbs at or near those wavelengths.", "Sunlight (AM1.5G) offers 19.5 mA/cm² above the band gap of 1.80 eV, of which a film 500 nm thick on a mirror, with no reflection at its front, absorbs 14.9 by direct transitions. With only the radiative loss of a perfect absorber with that gap, a film's efficiency would be 20.5%. That is as uncertain as the absorption near the edge.", "The shift exceeds the gap that it corrects, so the strength of the absorption near the edge is uncertain.", "Spin–orbit coupling, which is left out, narrows the band gap by 0.05 eV, and may move the onsets by as much."]}, "run_times": {"this_property": ["HSE06 single point with band energies (10 atoms, 6×6×6 k-mesh, bands at 3 k-points): 30 s on 16 vCPUs (Intel Xeon).", "r²SCAN single point with independent-particle optics (10 atoms, 256 k-points, 128-point k-mesh for the optics, 91 bands, k·p interpolation between the k-points): 47 s on 4 vCPUs (Intel Xeon).", "r²SCAN single point with independent-particle optics (10 atoms, 256 k-points, 1 k-point for the optics, 14 empty bands): 18 s on 4 vCPUs (Intel Xeon).", "Together these used 12 vCPU-minutes."]}}